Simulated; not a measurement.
{"formula": "HfZr4C4", "space_group": "I4/m", "property": "relaxed structure and formation energy", "method": {"name": "r²SCAN", "program": "dft", "known_error": "On alloys and other crystals with few anions or none in our tests, it missed measured formation enthalpies by 0.05 eV per atom and volumes by 1.5% on average. Its competing phases and elements may have used one too. Put on one zero, their energies agreed within 0.13 meV per atom in nine of ten, but about one magnetic run in fifty ended in another state."}, "notes": ["A learned potential took the relaxation's first steps, and DFT finished it. No distortion of lower symmetry was looked for, except any that an order of spins or orbitals brings, so the crystal may be unstable against one.", "The values with spin–orbit coupling rest on a further run, with no atom moved. All the others leave it out.", "The hull is built from a list of measured and predicted phases of these elements, in the same method. Most of those were relaxed by a learned potential and then loosely by DFT, which in a few left the potential's cell as it was.", "In our tests the cohesive energies of 22 transition metals missed by 0.4 eV per atom on average, and a compound carries its elements' errors in proportion.", "The states at the Fermi level are averaged over about 0.1 eV.", "The formation energy is relative to hcp Hf, ω-Zr (lower in r²SCAN than its usual form) and graphite.", "Our list of phases has no other structure of this formula, so none was compared."], "values": {"formation_energy_eV_per_atom": -0.935, "energy_above_hull_meV_per_atom": 36, "cohesive_energy_eV_per_atom": 7.56, "band_gap_eV": 0.0, "states_at_fermi_level_per_eV_per_atom": 0.24, "unenhanced_sommerfeld_coefficient_mJ_per_K2_per_mol_of_atoms": 0.56, "density_g_per_cm3": 7.54, "volume_Å3_per_atom": 14.46, "magnetic_order": "none", "formation_energy_with_spin_orbit_eV_per_atom": -0.936, "band_gap_with_spin_orbit_eV": 0.0, "states_at_fermi_level_with_spin_orbit_per_eV_per_atom": 0.24, "dimensions_of_bonding": 3, "is_polar": false, "nearest_neighbours_Å": {"Zr–C": 2.24, "Hf–C": 2.31}, "neighbours": {"Hf": "4 C at 2.31 Å and 12 Zr (4 at 3.23 and 8 at 3.40 Å)", "Zr": "5 C at 2.24 to 2.44 Å, 3 Hf (1 at 3.23 and 2 at 3.40 Å) and 9 Zr (1 at 3.24, 6 at 3.28 and 2 at 3.48 Å)", "C": "5 Zr at 2.24 to 2.44 Å and 1 Hf at 2.31 Å"}, "lowest_mixture_of_other_formulas": [{"formula": "Zr6C5", "space_group": "C2/m", "share_of_atoms": 0.611, "formation_energy_eV_per_atom": -0.975, "structure_is_from": "Alexandria"}, {"formula": "Hf6C5", "space_group": "C2/m", "share_of_atoms": 0.204, "formation_energy_eV_per_atom": -1.04, "structure_is_from": "Alexandria"}, {"formula": "Zr3C2", "space_group": "Fddd", "share_of_atoms": 0.185, "formation_energy_eV_per_atom": -0.885, "structure_is_from": "OQMD"}], "energy_above_that_mixture_meV_per_atom": 36}, "structure": {"cell": {"a": 7.446, "c": 4.696}, "sites": [["Hf", "2a", 0, 0, 0], ["Zr", "8h", 0.1883, 0.3904, 0], ["C", "8h", 0.0964, 0.705, 0]], "relaxed_in": "r²SCAN", "before_relaxation": {"source": "a calculated one from the Alexandria database", "space_group": "I4/m", "cell": {"a": 7.462, "c": 4.709}, "sites": [["Hf", "2a", 0, 0, 0], ["Zr", "8h", 0.189, 0.3909, 0], ["C", "8h", 0.0964, 0.7052, 0]]}}, "notes_on_the_results": {"notes": ["No lower state came from starting with parallel spins.", "Its electrons could fill whole bands, but these overlap the next by at least 1.86 eV."]}, "run_times": {"relaxation_and_ground_state": ["The learned potential PET-MAD, first guess at the structure, which DFT may not use (9 atoms): 12 s on 4 vCPUs (AMD EPYC).", "r²SCAN single point, 5 runs (9 atoms): from 6 s (81 k-points, spin-polarised) to 18 s (768 k-points) on 4 vCPUs (AMD EPYC), summing to 53 s.", "r²SCAN relaxation (9 atoms, 320 k-points, 5 steps): 8 s on 16 vCPUs (AMD EPYC).", "r²SCAN single point with band energies (9 atoms, 360 k-points, bands at 282 k-points): 9 s on 16 vCPUs (AMD EPYC).", "r²SCAN single point with density of states (9 atoms, 192 k-points, 1,536-point k-mesh for the density of states): 6 s on 16 vCPUs (AMD EPYC).", "r²SCAN+SOC single point with density of states (9 atoms, 192 k-points, 1,536-point k-mesh for the density of states): 18 s on 16 vCPUs (AMD EPYC).", "Together these used 15 vCPU-minutes."]}}